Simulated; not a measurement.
{"formula": "Cs4K2BiAs", "space_group": "P-6m2", "property": "electric field gradients and quadrupole couplings", "method": {"name": "r²SCAN+rVV10", "program": "dft", "known_error": "In our tests on 74 crystals, 83 quadrupole couplings of various elements lay typically 10% from the measured ones, and within 25% four times in five, though small ones can be far off."}, "notes": ["The gradients are for atoms at rest. Vzz is the tensor's principal value of largest size. A coupling is the size of eQVzz/h, for the isotope's tabulated quadrupole moment Q (Stone, IAEA, INDC(NDS)-0833, 2021, and for Bi arXiv:2503.19488). A site's number counts its element's sites in the structure's order. The gradients are calculated with harder PAW data than usual, which can change the gradients at elements other than Bi by about a tenth.", "Spin–orbit coupling is left out, which can move the gradients at and beside Bi. In our tests it moved some heavy elements' by next to nothing, and Bi's in Bi₂Se₃ by over half.", "The remaining notes are on the crystal's structure and ground state.", "The ground state's two gaps alone don't show whether spin–orbit coupling has inverted the bands.", "Without spin–orbit coupling, the gap in r²SCAN+rVV10 of a compound of Pb, Bi or Po can be far wider than the real one, as it is in PbTe and Bi₂Te₃.", "With spin–orbit coupling a gap in r²SCAN+rVV10 is usually too narrow, unless the bands are inverted, so it needn't be nearer the real one than the gap without."], "structure": {"cell": {"a": 6.096, "c": 11.75}, "sites": [["Cs", "2g", 0, 0, 0.3403], ["Cs", "2h", "1/3", "2/3", 0.1739], ["K", "1e", "2/3", "1/3", 0], ["K", "1f", "2/3", "1/3", 0.5], ["Bi", "1a", 0, 0, 0], ["As", "1d", "1/3", "2/3", 0.5]], "relaxed_in": "r²SCAN+rVV10", "starting_structure": "a calculated one from the Open Quantum Materials Database"}, "values": {"sites": {"Cs1": {"Vzz_1e21_V_per_m2": -3.64, "asymmetry": 0.0, "isotope": "133Cs", "quadrupole_coupling_size_MHz": 0.302, "highest_NQR_line_MHz": 0.065}, "Cs2": {"Vzz_1e21_V_per_m2": -6.01, "asymmetry": 0.0, "isotope": "133Cs", "quadrupole_coupling_size_MHz": 0.498, "highest_NQR_line_MHz": 0.107}, "K1": {"Vzz_1e21_V_per_m2": 3.99, "asymmetry": 0.0, "isotope": "39K", "quadrupole_coupling_size_MHz": 5.82, "highest_NQR_line_MHz": 2.91}, "K2": {"Vzz_1e21_V_per_m2": 3.7, "asymmetry": 0.0, "isotope": "39K", "quadrupole_coupling_size_MHz": 5.4, "highest_NQR_line_MHz": 2.7}, "Bi": {"Vzz_1e21_V_per_m2": 6.99, "asymmetry": 0.0, "Vzz_axis": "along c", "isotope": "209Bi", "quadrupole_coupling_size_MHz": 71.4, "highest_NQR_line_MHz": 11.9}, "As": {"Vzz_1e21_V_per_m2": -1.61, "asymmetry": 0.0, "isotope": "75As", "quadrupole_coupling_size_MHz": 12.1, "highest_NQR_line_MHz": 6.07}}}, "ground_state": {"method": "r²SCAN+rVV10", "program": "dft", "energy_above_hull_meV_per_atom": 17, "magnetic_order": "none"}, "notes_on_the_results": {"notes": ["By Löwdin's projections, Bi's p orbital along the axis of Vzz holds 1.34 electrons, and the two across it 1.40 each on average. These counts move charge from anions to cations, so they compare only between sites with like neighbours, and to about 0.03 electron. In our tests an imbalance of under 0.2 electron followed the gradient poorly."]}, "run_times": {"this_property": ["r²SCAN+rVV10 single point with electric field gradients (8 atoms, 144 k-points, 800 eV cutoff): 42 s on 4 vCPUs (AMD EPYC).", "r²SCAN+rVV10 single point (8 atoms, 144 k-points): 18 s on 4 vCPUs (AMD EPYC).", "Together these used 4.0 vCPU-minutes."]}}